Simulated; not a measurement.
{"series": "Binding of L, with a charge of −1, to give Zr(IV) with 6 × L, at a net charge of −2", "what_changes": "the ligand L", "about": "These values are gathered from the members' own records, and the series may have further members that aren't given here. A pair of members is compared in the methods that have both. The methods disagree on it if two put it in opposite orders, each by more than any stated margin, and it's otherwise too close to tell if one is within that margin. Signs are counted likewise. A percentage is null where the mean size is within the margin. Agreement between methods doesn't show that they're right.", "quantities": [{"quantity": "log₁₀ K of binding, with 12 outer waters", "methods_and_checks": ["Single points in def2-TZVPD and SMD water, with any CCSD(T) in a local approximation (DLPNO) and near its basis limit, on B3LYP-D4's structures and vibrations of the lowest forms that a learned potential proposed, at 25 °C. Any CCSD(T) has ωB97M-V's outer waters. All methods share their arrangements, which scatter by about 6 kJ/mol a solute, so small differences between members may be chance. Against 553 binding constants that were measured, or follow from measured constants, ωB97M-V's values with 12 outer waters were 2.5 powers of ten off on average (50% of their mean size), with a mean error of +1.8. The other methods' average misses were: PBE0-D3(BJ) 3.3, r²SCAN-D4 2.9, CCSD(T) 2.5 (on 131). Between like-charged cases that differ only in the ion or the ligand, the 2741 changes were off by 67% of their measured mean size, and 92% of the 1754 of a power of ten or more had the right sign. Within one oxidation state, the 2708 changes were off by 67% of their measured mean size, and 92% of the 1736 of a power of ten or more had the right sign. The check of ωB97M-V, whose marks were 2 powers of ten, 50% and 85%, was missed."], "members": [{"member": "chloride, as Cl⁻", "note": "[ZrCl₅(H₂O)]⁻ + Cl⁻ ⇌ [ZrCl₆]²⁻ + H₂O.", "ωB97M-V": -5.7, "PBE0-D3(BJ)": -6.4, "r²SCAN-D4": -6.5, "CCSD(T)": -4.8}, {"member": "fluoride, as F⁻", "note": "[ZrF₅(H₂O)]⁻ + F⁻ ⇌ [ZrF₆]²⁻ + H₂O.", "ωB97M-V": 4.0, "PBE0-D3(BJ)": 3.5, "r²SCAN-D4": 3.5, "CCSD(T)": 5.0}], "agreement": {"margin": 0.5, "all methods": {"on_each_member's_sign": {"agree": 2, "disagree": 0}, "on_each_pair's_order": {"agree": 1, "disagree": 0}}, "PBE0-D3(BJ) against ωB97M-V": {"on_each_member's_sign": {"agree": 2, "disagree": 0}, "on_each_pair's_order": {"agree": 1, "disagree": 0}, "mean_difference": -0.6, "mean_absolute_difference_as_percent_of_the_mean_size": 12.4, "mean_absolute_difference_in_changes_between_members_as_percent_of_their_mean_size": 2.1}, "r²SCAN-D4 against ωB97M-V": {"on_each_member's_sign": {"agree": 2, "disagree": 0}, "on_each_pair's_order": {"agree": 1, "disagree": 0}, "mean_difference": -0.65, "mean_absolute_difference_as_percent_of_the_mean_size": 13.4, "mean_absolute_difference_in_changes_between_members_as_percent_of_their_mean_size": 3.1}, "CCSD(T) against ωB97M-V": {"on_each_member's_sign": {"agree": 2, "disagree": 0}, "on_each_pair's_order": {"agree": 1, "disagree": 0}, "mean_difference": 0.95, "mean_absolute_difference_as_percent_of_the_mean_size": 19.6, "mean_absolute_difference_in_changes_between_members_as_percent_of_their_mean_size": 1.0}}}, {"quantity": "log₁₀ K of binding, with no outer waters", "methods_and_checks": ["Single points in def2-TZVPD and SMD water, with any CCSD(T) in a local approximation (DLPNO) and near its basis limit, on B3LYP-D4's structures and vibrations of the lowest forms that a learned potential proposed, at 25 °C. Each species' form was chosen by ωB97M-V, allowing for outer waters, and so needn't be its lowest without them, or in another method. Against 553 binding constants that were measured, or follow from measured constants, ωB97M-V's values with no outer waters were 9.3 powers of ten off on average (185% of their mean size), with a mean error of +9.3. The other methods' average misses were: PBE0-D3(BJ) 10.0, r²SCAN-D4 10.1, LC-ωPBE-D3(BJ) 10.4, CCSD(T) 9.1 (on 188). Between like-charged cases that differ only in the ion or the ligand, the 2741 changes were off by 121% of their measured mean size, and 93% of the 1754 of a power of ten or more had the right sign. Within one oxidation state, the 2708 changes were off by 120% of their measured mean size, and 93% of the 1736 of a power of ten or more had the right sign. The check of ωB97M-V, whose marks were 2 powers of ten, 50% and 85%, was missed."], "members": [{"member": "chloride, as Cl⁻", "note": "[ZrCl₅(H₂O)]⁻ + Cl⁻ ⇌ [ZrCl₆]²⁻ + H₂O.", "ωB97M-V": 4.5, "PBE0-D3(BJ)": 4.8, "r²SCAN-D4": 4.5, "LC-ωPBE-D3(BJ)": 5.0, "CCSD(T)": 5.5}, {"member": "fluoride, as F⁻", "note": "[ZrF₅(H₂O)]⁻ + F⁻ ⇌ [ZrF₆]²⁻ + H₂O.", "ωB97M-V": 16.2, "PBE0-D3(BJ)": 16.0, "r²SCAN-D4": 16.8, "LC-ωPBE-D3(BJ)": 15.7, "CCSD(T)": 17.2}], "agreement": {"margin": 0.5, "all methods": {"on_each_member's_sign": {"agree": 2, "disagree": 0}, "on_each_pair's_order": {"agree": 1, "disagree": 0}}, "PBE0-D3(BJ) against ωB97M-V": {"on_each_member's_sign": {"agree": 2, "disagree": 0}, "on_each_pair's_order": {"agree": 1, "disagree": 0}, "mean_difference": 0.05, "mean_absolute_difference_as_percent_of_the_mean_size": 2.4, "mean_absolute_difference_in_changes_between_members_as_percent_of_their_mean_size": 4.3}, "r²SCAN-D4 against ωB97M-V": {"on_each_member's_sign": {"agree": 2, "disagree": 0}, "on_each_pair's_order": {"agree": 1, "disagree": 0}, "mean_difference": 0.3, "mean_absolute_difference_as_percent_of_the_mean_size": 2.9, "mean_absolute_difference_in_changes_between_members_as_percent_of_their_mean_size": 5.1}, "LC-ωPBE-D3(BJ) against ωB97M-V": {"on_each_member's_sign": {"agree": 2, "disagree": 0}, "on_each_pair's_order": {"agree": 1, "disagree": 0}, "mean_difference": 0.0, "mean_absolute_difference_as_percent_of_the_mean_size": 4.8, "mean_absolute_difference_in_changes_between_members_as_percent_of_their_mean_size": 8.5}, "CCSD(T) against ωB97M-V": {"on_each_member's_sign": {"agree": 2, "disagree": 0}, "on_each_pair's_order": {"agree": 1, "disagree": 0}, "mean_difference": 1.0, "mean_absolute_difference_as_percent_of_the_mean_size": 9.7, "mean_absolute_difference_in_changes_between_members_as_percent_of_their_mean_size": 0.0}}}, {"quantity": "the product's shortest bond from the centre to that ligand, in Å", "methods_and_checks": ["B3LYP-D4 in C-PCM water, with no outer waters. Each species' form was chosen by ωB97M-V, allowing for outer waters, and so needn't be its lowest without them, or in another method."], "members": [{"member": "chloride, as Cl⁻", "note": "In [ZrCl₆]²⁻.", "B3LYP-D4": 2.502}, {"member": "fluoride, as F⁻", "note": "In [ZrF₆]²⁻.", "B3LYP-D4": 2.033}]}]}